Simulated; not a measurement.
{"molecule": "SbMe2(OiPr)", "what": "The cross section and rate for the ionisation of isopropoxodimethylantimony by electrons, with its polarisability, in the gas", "formula": "C5H13OSb", "ligands": {"Me": "methyl", "OiPr": "isopropoxo"}, "about": "Each species is calculated as one molecule in vacuum, in its lowest form found. Molecules are chosen to fill series, and some have never been made.", "series": ["The ions of MMe2(OiPr), in the gas", "The ions of Sb(OiPr)X2, in the gas", "The ions of SbMe2X, in the gas"], "method": {"structure": "The lowest form found of the neutral, a singlet, from starts that the learned potential OrbMol-v2 proposed. It was relaxed in ωB97X-D3(BJ), in PySCF.", "cross_section": "The binary-encounter-Bethe (BEB) model of Kim and Rudd (Phys. Rev. A 50, 3954), a formula with no fitted constant, on the binding and kinetic energies of Hartree–Fock orbitals from PySCF 2.15.1. Those are in def2-TZVP. The level with the largest share (90%) of the orbital that ωB97X-D3(BJ)'s ion lacks is moved to ωB97M-V's vertical ionisation energy, as is any that lies above that, and the others keep Hartree–Fock's energies, which are often too deep. The rates depend strongly on those levels, so they're rougher than the peak. It's the total over all the ions that a collision gives, but leaves out excitation followed by autoionisation. Orbitals of like energies are listed together. Atoms beyond Ne have that basis uncontracted, and SBKJC core potentials, after Huo and Kim (Chem. Phys. Lett. 319, 576). Ionisation from those cores is left out.", "on_G₀W₀'s_levels": "The same sum, on ωB97X-D3(BJ)'s orbitals in that basis, with their binding energies from PySCF's G₀W₀ (density-fitted, by analytic continuation), and with no level moved. Each estimates a band of the photoelectron spectrum, without spin–orbit coupling, though beyond about 20 eV a real band often breaks up into satellites. Levels that DFT puts deeper than 40 eV only keep DFT's energies, and are marked so. A level's make-up is Löwdin's, in the free atoms' orbitals.", "dipole_and_polarisability": "ωB97M-V without its VV10 term, in PySCF, with all electrons in x2c-TZVPPall and diffuse functions. The polarisability is the electronic part alone, from the dipole in small static fields."}, "checks_against_measurements": ["On 13 measured peak cross sections of main-group molecules (etchants, CO2 and halides of Si, Ga, Ge and Sn), BEB on Hartree–Fock's levels is off by a mean of 1.54 Å² (20.6%), and it misses the limits that were set beforehand (20% in values, 50% in their differences, and 85% of those with the right sign). Its mean signed error is -9.8%, and its largest is 3.71 Å². Its differences between related molecules are 38% off, and 10 of the 11 that are clearly not zero have the right sign. On those 13, BEB on G₀W₀'s levels is off by 22.7%, and misses the limits too. On 7 more (alcohols, oxides of nitrogen and C2H2), which are too few to judge, the two are off by 12.5% and 20.6%, or 16.1% and 19.5% with a rough value for SiMe4.", "The rates, and the cross sections away from the peak, aren't checked.", "On 240 measured photoelectron bands up to 20 eV, of 50 small closed-shell molecules with no metal (matched in order), G₀W₀ is off by a mean of 0.24 eV (1.6%) and at most 1.0 eV, which passes the limit of 3% that was set beforehand. On 58 measured first bands of closed shells, many with heavy atoms, G₀W₀ is off by a mean of 0.15 eV (1.3%) and at most 0.5 eV, which passes the limit of 3% that was set beforehand. Radicals' aren't checked.", "On 16 measured polarisabilities (of hydrides, halides, three metallocenes and OsO4), ωB97M-V is off by a mean of 0.31 Å³ (3.6%), which passes the limit of 6% that was set beforehand, as do its trends. It had no case like this one, so this counts as unchecked."], "vertical_ionisation_energy_eV": {"ωB97M-V": 8.52, "PBE0-D3(BJ)": 8.36, "r²SCAN-D4": 8.26, "B2GP-PLYP-D3(BJ)": 8.47, "CCSD(T)": 8.56}, "Hartree–Fock_orbitals_[binding_eV,kinetic_eV,electrons]": [[8.9, 20.7, 2, "moved to the ionisation energy"], [10.8, 39.6, 2], [11.7, 42.6, 2], [12.0, 37.8, 2], [13.6, 33.2, 2], [13.7, 37.4, 2], [14.1, 39.2, 2], [14.5, 27.4, 2], [14.9, 26.4, 4], [15.3, 25.3, 4], [15.8, 28.2, 2], [16.4, 32.0, 2], [16.9, 28.8, 2], [19.0, 27.1, 2], [21.3, 38.5, 2], [25.1, 34.0, 4], [25.9, 30.0, 2], [28.0, 39.5, 2], [35.6, 66.7, 2], [305.5, 436.0, 10], [558.5, 794.5, 2]], "BEB_cross_section_Å²": {"10 eV": 0.374, "12 eV": 1.01, "15 eV": 2.61, "20 eV": 6.93, "30 eV": 13.3, "50 eV": 18.5, "70 eV": 19.5, "100 eV": 18.9, "200 eV": 14.9, "500 eV": 8.7, "1000 eV": 5.25}, "its_peak": {"eV": 73, "Å²": 19.5}, "BEB_rate_coefficient_for_Maxwellian_electrons_m³_per_s": {"kT = 2 eV": {"value": 5.8e-16, "with_the_methods'_highest_and_lowest_ionisation_energies": [5.7e-16, 6.6e-16]}, "kT = 3 eV": {"value": 4.1e-15, "with_the_methods'_highest_and_lowest_ionisation_energies": [4.1e-15, 4.5e-15]}, "kT = 5 eV": {"value": 2.6e-14, "with_the_methods'_highest_and_lowest_ionisation_energies": [2.6e-14, 2.7e-14]}, "kT = 10 eV": {"value": 1.3e-13, "with_the_methods'_highest_and_lowest_ionisation_energies": [1.3e-13, 1.4e-13]}}, "on_G₀W₀'s_levels": {"G₀W₀_levels_[binding_eV,kinetic_eV,electrons,make-up]": [[8.7, 25.8, 2, "44% Sb 5p"], [9.6, 50.8, 2, "54% O 2p, 31% C 2p"], [10.7, 43.1, 2, "36% O 2p, 33% C 2p"], [11.0, 31.1, 2, "56% C 2p, 20% Sb 5p"], [12.7, 35.5, 4, "49% C 2p, 31% H 1s"], [12.9, 39.4, 2, "45% C 2p, 29% O 2p"], [13.9, 27.1, 6, "59% C 2p, 37% H 1s"], [14.3, 25.8, 4, "60% C 2p, 34% H 1s"], [14.7, 29.7, 2, "58% C 2p, 20% H 1s"], [15.2, 31.2, 2, "52% C 2p, 21% H 1s"], [15.6, 27.7, 2, "58% C 2p"], [17.3, 26.5, 2, "36% C 2p, 25% Sb 5s"], [19.1, 39.0, 2, "26% C 2s, 26% H 1s"], [22.1, 34.9, 4, "50% C 2s, 36% H 1s"], [22.7, 30.5, 2, "48% C 2s, 33% H 1s"], [24.3, 40.3, 2, "51% C 2s, 22% H 1s"], [29.9, 66.0, 2, "61% O 2s"], [279.5, 435.5, 10, "99% C 1s", "DFT's"], [522.1, 793.9, 2, "100% O 1s", "DFT's"]], "BEB_cross_section_Å²": {"10 eV": 0.307, "12 eV": 1.17, "15 eV": 3.37, "20 eV": 8.45, "30 eV": 15.5, "50 eV": 21.0, "70 eV": 22.0, "100 eV": 21.2, "200 eV": 16.5, "500 eV": 9.57, "1000 eV": 5.77}, "its_peak": {"eV": 70, "Å²": 22.0}, "BEB_rate_coefficient_for_Maxwellian_electrons_m³_per_s": {"kT = 2 eV": 6.5e-16, "kT = 3 eV": 4.9e-15, "kT = 5 eV": 3.1e-14, "kT = 10 eV": 1.6e-13}, "agreement": "Its first level, at 8.73 eV, is 2% above ωB97M-V's vertical ionisation energy without its spin–orbit shift. Its peak is 12% above that on Hartree–Fock's levels, and its rate at kT = 3 eV is 19% above theirs."}, "in_ωB97M-V": {"dipole_moment_D": 0.99, "mean_polarisability_Å³": 16.8}, "atoms_in_ωB97X-D3(BJ)_Å": "Sb 0.000 0.000 0.000; C -1.201 -1.765 -0.008; H -1.046 -2.291 -0.961; H -2.264 -1.498 0.094; H -0.922 -2.430 0.823; C -0.787 0.719 -1.840; H -1.860 0.941 -1.732; H -0.262 1.633 -2.152; H -0.649 -0.059 -2.605; C 2.484 -2.241 0.829; C 2.719 -1.081 -0.137; C 3.851 -1.371 -1.115; O 1.550 -0.815 -0.904; H 1.687 -1.998 1.553; H 2.177 -3.140 0.270; H 3.395 -2.474 1.403; H 2.988 -0.182 0.455; H 4.798 -1.551 -0.581; H 3.611 -2.262 -1.716; H 3.989 -0.521 -1.800", "run_times": ["ωB97X-D3(BJ) relaxations of a neutral species, with its vibrations, and its single points in four functionals and with spin–orbit coupling, and its ions at that structure, its Hartree–Fock orbitals and its dipole in small fields, in PySCF (20 atoms): 807 s on 8 vCPUs (AMD EPYC).", "ωB97X-D3(BJ) single points of a neutral and its cation, with the neutral's Hartree–Fock orbitals and G0W0 levels, in PySCF (20 atoms): 127 s on 8 vCPUs (AMD EPYC)."]}